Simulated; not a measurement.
{"formula": "Hf2TaAg", "space_group": "P4/mmm", "property": "electric field gradients and quadrupole couplings", "method": {"name": "r²SCAN", "program": "dft", "known_error": "In our tests on 74 crystals, 83 quadrupole couplings of various elements lay typically 10% from the measured ones, and within 25% four times in five, though small ones can be far off."}, "notes": ["The gradients are for atoms at rest. Vzz is the tensor's principal value of largest size. A coupling is the size of eQVzz/h, for the isotope's tabulated quadrupole moment Q (Stone, IAEA, INDC(NDS)-0833, 2021).", "Spin–orbit coupling is left out, which can move the gradients at and beside Hf and Ta. In our tests it moved some heavy elements' by next to nothing, and Bi's in Bi₂Se₃ by over half."], "caution": "Some of these results are doubtful; see the notes after them.", "structure": {"cell": {"a": 3.151, "c": 8.021}, "sites": [["Hf", "2g", 0, 0, 0.2473], ["Ta", "1c", 0.5, 0.5, 0], ["Ag", "1d", 0.5, 0.5, 0.5]], "relaxed_in": "r²SCAN", "starting_structure": "a calculated one from the Alexandria database"}, "values": {"sites": {"Hf": {"Vzz_1e21_V_per_m2": 3.18, "asymmetry": 0.0, "Vzz_axis": "along c", "isotope": "177Hf", "quadrupole_coupling_size_MHz": 259, "highest_NQR_line_MHz": 55.6}, "Ta": {"Vzz_1e21_V_per_m2": 12.5, "asymmetry": 0.0, "isotope": "181Ta", "quadrupole_coupling_size_MHz": 956, "highest_NQR_line_MHz": 205}, "Ag": {"Vzz_1e21_V_per_m2": -5.28, "asymmetry": 0.0}}}, "ground_state": {"method": "r²SCAN", "program": "dft", "energy_above_hull_meV_per_atom": 101, "magnetic_order": "none"}, "notes_on_the_results": {"notes": ["At Ta and Ag, a coarser mesh of k-points may change the gradient by up to a quarter, or by 0.04 × 10²¹ V/m² where it is small."]}, "run_times": {"this_property": ["r²SCAN single point with electric field gradients (4 atoms, 12,500 k-points): 18 s on 16 vCPUs (AMD EPYC).", "r²SCAN single point with electric field gradients (4 atoms, 4,732 k-points): 29 s on 4 vCPUs (AMD EPYC).", "Together these used 6.7 vCPU-minutes."]}}